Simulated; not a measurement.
{"formula": "PtO2", "space_group": "P6_3mc", "property": "point defect", "of": {"defect": "interstitial O"}, "method": {"name": "HSE06 supercell at one k-point, with the atoms held where r²SCAN+rVV10 left them after a search in PBEsol, and corrected for its size", "program": "VASP 6.6.1, with our DFT code for the band gap and the permittivities, and pydefect 0.10.1 for the correction"}, "notes": ["Charges from 0 to −2 were calculated, in a supercell of 72 atoms whose images lie 10.3 Å apart. There, at one mean-value k-point, away from Γ, VASP relaxed eleven defect structures with PBEsol, and then, with r²SCAN+rVV10, the best at each charge that the defect held. A relaxation stops, often at its first step in the second functional, once it is predicted to gain under 4 meV more in the first or 8 meV in the second, and that gain is counted. One that runs out of steps may have up to 50 meV left. The size correction (after Kumagai and Oba) uses a static permittivity of 3.7 to 12.9 by axis.", "Only its likeliest places were calculated, so a lower one may have been missed. Only the nearest neighbours are listed, so longer bonds may be left out.", "In such a compound of Pt, HSE06's gap may be too wide as well as too narrow, and the levels' depths err with it.", "The remaining notes are on the crystal's structure and ground state.", "In our tests on compounds of Rh, Ir, Pd, Pt or Au with oxygen or a halogen, the gap in r²SCAN+rVV10 was typically 30 to 50% narrower than HSE06's, which may itself be too wide."], "caution": "Some of these results are doubtful; see the notes after them.", "structure": {"cell": {"a": 3.118, "c": 8.246}, "sites": [["Pt", "2b", "1/3", "2/3", 0], ["O", "2a", 0, 0, 0.1133], ["O", "2b", "1/3", "2/3", 0.387]], "relaxed_in": "r²SCAN+rVV10", "starting_structure": "a calculated one from the Materials Project"}, "values": {"host_band_gap_eV": 3.04, "stable_charges": [0], "further_charges_may_be_stable": true, "transition_levels": []}, "ground_state": {"method": "r²SCAN+rVV10", "program": "our DFT code", "energy_above_hull_meV_per_atom": 73, "magnetic_order": "none"}, "notes_on_the_results": {"notes": ["VASP then ran HSE06 on one of the defect's structures and on the perfect cell, with the atoms held. Those are the states that were stable in r²SCAN or might become so, and the hybrid hasn't tested any other charge. The valence-band top is the perfect cell's highest level, moved by r²SCAN's step from its k-point to the true top, and the gap of 3.0 eV is HSE06's by our DFT code. These values leave out spin–orbit coupling, which widens the ground state's gap by 0.02 eV.", "The defect is neutral at every Fermi level, with no level found in the gap. No positive state was found to be stable in the gap. No negative state was found to be stable in the gap.", "Counting from the valence-band top, the study from r²SCAN+rVV10's energies, in the same gap, has no level in the gap.", "At a charge of 0, it has 1 O at 1.40 Å, and one O atom has moved 0.8 Å away from it.", "At a charge of 0, HSE06 leaves a force of 1.3 eV/Å, net of any in the perfect cell, on an atom, so that state might gain up to some tenths of an eV by relaxing.", "No run was made at a positive charge, since the search stops where PBEsol shows no level of the defect's own for more holes, so such a state isn't ruled out.", "The remaining notes are on the crystal's structure and ground state.", "The crystal lies 73 meV per atom above another structure of this formula, a measured one (COD 1530633) in space group Pnnm."], "on_the_method": {"known_error": "This sort of defect wasn't checked systematically, but donors' levels deeper than 0.1 eV were 0.3 eV from measured ones on average, and anion vacancies' 0.5 eV."}}, "run_times": {"this_property": ["Our DFT code, r²SCAN single point, 2 runs (6 atoms): 5 s (192 k-points) and 7 s (720 k-points) on 4 vCPUs (AMD EPYC).", "Our DFT code, r²SCAN single point with band energies, 3 runs (6 atoms, 192 k-points): from 6 s (bands at 30 k-points) to 8 s (bands at 89 k-points) on 4 vCPUs (AMD EPYC), summing to 20 s.", "Our DFT code, HSE06 single point with band energies (6 atoms, 192 k-points, bands at 5 k-points): 35 s on 16 vCPUs (Intel Xeon).", "Our DFT code, r²SCAN single point with band energies (6 atoms, 324 k-points, bands at 4 k-points): 9 s on 4 vCPUs (Intel Xeon).", "Our DFT code, r²SCAN DFPT Γ-point phonons, permittivity and Born charges with their ground state (6 atoms, 324 k-points, further k-points of its own for the field's response): 71 s on 4 vCPUs (Intel Xeon).", "pydefect, finite-size charge corrections, 7 runs: 2 to 3 s each on 4 vCPUs (AMD EPYC), summing to 20 s.", "Its runs, timed or not, include those on the perfect crystal, and the semilocal search for the defect's structures."]}}